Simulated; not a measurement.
{"formula": "RhRuS4", "space_group": "P2_1/c", "property": "surface energy and work function", "of": {"face": "(1 0 0)", "terminations": ["S, with Ru at 0.61 Å beneath it as cut", "S, with Rh at 0.65 Å beneath it as cut"]}, "method": {"name": "r²SCAN on a slab", "program": "dft", "known_error": "In our r²SCAN tests on four faces of Fe and Ni, work functions were 0.25 to 1.0 eV too low, and Fe's mean surface energy matched measurement; other magnets' are untested."}, "notes": ["The slab was started in the crystal's magnetic order, and no other was tried at the face.", "The surface stress is rough: in our test on one face of a metal, it went from 0.8 to 1.9 N/m with the mesh and the thickness.", "The moments are sizes, for each element's outermost atoms, however deep those lie. Each is within a sphere whose radius is about 0.4 of its atom's shortest bond, so a change in that bond at the face changes the value by that alone.", "The cut breaks 6.2 Rh–S (2.39 Å) and 6.2 Ru–S (2.35 Å) bonds per nm², for the two new faces together.", "The slab's two sides differ, so its energy and stress are their means, and any pair of numbers is in the order of the terminations.", "The slab is bare and stoichiometric. A learned potential (PET-OMat) chose its cut and starting positions, from which r²SCAN relaxed it, with its middle held. A reconstruction may have been missed, and no other thickness was tried."], "caution": "The crystal's structure or ground state is in some doubt; see the notes after the results.", "values": {"mean_surface_energy_J_per_m2": 0.73, "work_function_eV": [4.5, 4.71], "mean_tensile_surface_stress_averaged_over_directions_N_per_m": 2.5, "outer_atoms_move_out_from_slab_middle_A": [{"S": -0.04}, {"S": 0.04}], "moment_within_spheres_of_topmost_atoms_μB": [{"Rh": 0.13}, {"Rh": 0.44}], "their_moment_within_spheres_in_the_crystal_μB": [{"Rh": 0.41}, {"Rh": 0.41}]}, "structure": {"cell": {"a": 5.652, "b": 5.678, "c": 5.703, "beta": 89.45}, "sites": [["Rh", "2a", 0, 0, 0], ["Ru", "2d", 0.5, 0, 0.5], ["S", "4e", 0.1148, 0.109, 0.393], ["S", "4e", 0.3913, 0.6159, 0.3844]], "relaxed_in": "r²SCAN", "starting_structure": "a calculated one from the Materials Project", "slab": {"atoms": 24, "thickness_A": 11.3, "surface_cell": {"a": 5.68, "b": 5.7, "gamma": 90.0}}}, "ground_state": {"method": "r²SCAN", "program": "dft", "energy_above_hull_meV_per_atom": 53, "magnetic_order": "antiferromagnetic"}, "notes_on_the_results": {"notes": ["The remaining notes are on the crystal's structure and ground state.", "DFT often gives a metal weak moments that the real one lacks, so this one's may not be real.", "The ground state leaves out spin–orbit coupling, which is strong on Rh, and can change or remove the moments, and with them the order and any gap."]}, "run_times": {"this_property": ["The learned potential PET-OMat, first guess at the structure, which DFT may not use (24 atoms): 12 s on 4 vCPUs (AMD EPYC).", "The learned potential PET-OMat, screening and relaxations of candidate slabs, 4 runs: from 51 s (at most 96 atoms, 1 face) to 2.5 min (at most 96 atoms, 10 faces) on 16 vCPUs, summing to 5.6 min.", "r²SCAN relaxation in a fixed cell, 5 runs (spin-polarised, cell with vacuum): from 64 s (24 atoms, 49 k-points, 5 steps) to 3.3 min (48 atoms, 28 k-points, 5 steps) on 16 vCPUs, summing to 11 min.", "r²SCAN single point, 6 runs (spin-polarised): from 52 s (24 atoms, 600 k-points) to 87 s (48 atoms, 50 k-points, cell with vacuum) on 16 vCPUs (AMD EPYC), summing to 6.2 min.", "Together these used 6.1 vCPU-hours.", "These runs were for 3 cuts of its faces together."]}}